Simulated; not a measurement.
{"formula": "Cu12Au3Ga", "space_group": "P4/mmm", "property": "optical response and colour of a metal", "method": {"name": "r²SCAN", "program": "dft", "known_error": "In our tests on 21 metals, its reflectance near 633 nm missed the measured one by 4 percentage points in the median, but by 19 to 28 in copper, TiN and AuAl₂, and in an earlier test by 38 in VN."}, "notes": ["The spectrum is that of independent particles, without local fields or spin–orbit coupling. The free electrons' damping isn't calculated, but taken as 0.1 eV. The transitions between bands are smeared by 0.1 eV, and their lifetimes, which would smooth peaks and dips, are left out.", "A reflectance is a flat surface's at normal incidence, and the colour is that of its mirror reflection in daylight. They and ε are means over polarisations. The film is free-standing and has that mean ε, and the sunlight is AM1.5G. The sphere is far smaller than the wavelength, and a value for a range is a mean over photon energy.", "r²SCAN puts the filled d bands of Cu too high, so any transitions from them begin too low, in a true metal by some tenths of an eV.", "The lowest plasmon is taken as the first energy at which ε₁ rises through zero with an ε₂ under 2, or under 5 if that zero is sharp."], "values": {"unscreened_plasma_energy_of_free_electrons_eV": 7.72, "least_unscreened_plasma_energy_over_polarisations_eV": 7.63, "polarisation_of_plasmon_and_onset": "none, as they are those of the mean ε", "lowest_plasmon_eV": null, "interband_onset_eV": null, "reflectance_percent": {"450 nm": 55, "550 nm": 66, "633 nm": 75, "650 nm": 78}, "permittivity_at_633_nm": {"ε1": -12, "ε2": 7.8}, "interband_ε2": {"0.5 eV": 87, "0.75 eV": 28, "1 eV": 17, "1.25 eV": 9.7, "1.5 eV": 5.7, "2 eV": 7.3, "3 eV": 7.5, "5 eV": 5.5}, "plasmonic_quality_−ε1/ε2_at_633_nm": 1.5, "colour_CIELAB": {"L*": 85, "a*": 2, "b*": 11, "C*": 11}, "sunlight_absorbed_by_an_opaque_piece_percent": 21, "daylight_through_a_10_nm_film_percent": 40, "width_of_hyperbolic_range_eV": 0.0, "absorption_of_a_small_sphere_in_water_um2_per_um3": {"400 to 700 nm": 26, "700 to 1350 nm": 1.5}, "mean_interband_ε2_from_800_to_2500_nm": 22}, "structure": {"cell": {"a": 3.72, "c": 14.823}, "sites": [["Cu", "1a", 0, 0, 0], ["Cu", "1b", 0, 0, 0.5], ["Cu", "2g", 0, 0, 0.2548], ["Cu", "4i", 0, 0.5, 0.1267], ["Cu", "4i", 0, 0.5, 0.3812], ["Au", "1c", 0.5, 0.5, 0], ["Au", "2h", 0.5, 0.5, 0.2526], ["Ga", "1d", 0.5, 0.5, 0.5]], "relaxed_in": "r²SCAN", "starting_structure": "a calculated one from the Alexandria database"}, "ground_state": {"method": "r²SCAN", "program": "dft", "energy_above_hull_meV_per_atom": 6, "magnetic_order": "none"}, "notes_on_the_results": {"notes": ["The free electrons' plasma energy is 7.72 eV (7.8 across c and 7.6 along c). The mean ε₁ first rises through zero at 9.34 eV, but with an ε₂ of 2.4 that is too damped to count as a plasmon. With such a loss a zero counts only if its width is under a fifth of its energy, and this one's width is more than that energy. The mean ε has no plasmon up to 22 eV.", "Up to 8 eV, the mean ε₂ of the transitions between bands has a local peak of 8.2 at 2.8 eV. It is already over 1 at 0.3 eV, the lowest energy that is looked at, so no onset is given.", "The absorption of a small sphere of it in water has no strong, clear peak between 0.5 and 5 eV, but rises to 87 μm² per μm³ by 5 eV. The sphere's plasmon needs ε₁ near −3.5 and a small ε₂."]}, "run_times": {"this_property": ["r²SCAN single point with independent-particle optics (16 atoms, 256 k-points, 128-point k-mesh for the optics, 220 bands, k·p interpolation between the k-points): 3.9 min on 4 vCPUs (Intel Xeon)."]}}